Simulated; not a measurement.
{"series": "Loss of OSiMe3 from M(OSiMe3)2 as a radical, in the gas", "what_changes": "the central atom, M", "about": "These values are gathered from the members' own records, and the series may have further members that aren't given here. A pair of members is compared in the methods that have both. The methods disagree on it if two put it in opposite orders, each by more than any stated margin, and it's otherwise too close to tell if one is within that margin. Signs are counted likewise. A percentage is null where the mean size is within the margin. Agreement between methods doesn't show that they're right.", "quantities": [{"quantity": "the reaction's enthalpy at 298 K, in kJ/mol", "methods_and_checks": ["Single points, in Gaussian bases, on PBE0-D3(BJ) structures, with shared vibrational and spin–orbit terms. CCSD(T) is in a triple-zeta basis, with MP2's correction to quadruple zeta. A member may never have been made. The check that follows covers only the members that are marked as within it. On 36 measured main-group bond enthalpies (nearly all to H, halogens or alkyls, and none of them to Ga or In), ωB97M-V is off by a mean of 10 kJ/mol (3.1%), and passes the marks that were set beforehand."], "members": [{"member": "Mg(OSiMe3)2", "ωB97M-V": 481.2, "PBE0-D3(BJ)": 451.0, "r²SCAN-D4": 451.8, "ωB97M(2)": 468.6, "CCSD(T)": 491.3}, {"member": "Zn(OSiMe3)2", "ωB97M-V": 428.5, "PBE0-D3(BJ)": 412.3, "r²SCAN-D4": 410.1, "ωB97M(2)": 436.0, "CCSD(T)": 448.8}, {"member": "Se(OSiMe3)2", "ωB97M-V": 293.8, "PBE0-D3(BJ)": 286.8, "r²SCAN-D4": 279.4, "ωB97M(2)": 304.1, "CCSD(T)": 301.2}, {"member": "Te(OSiMe3)2", "ωB97M-V": 291.3, "PBE0-D3(BJ)": 283.9, "r²SCAN-D4": 276.6, "ωB97M(2)": 302.1, "CCSD(T)": 301.4}], "agreement": {"margin": 4.0, "all methods": {"on_each_member's_sign": {"agree": 4, "disagree": 0}, "on_each_pair's_order": {"agree": 5, "disagree": 0, "too_close_to_tell": 1}}, "PBE0-D3(BJ) against ωB97M-V": {"on_each_member's_sign": {"agree": 4, "disagree": 0}, "on_each_pair's_order": {"agree": 5, "disagree": 0, "too_close_to_tell": 1}, "mean_difference": -15.2, "mean_absolute_difference_as_percent_of_the_mean_size": 4.1, "mean_absolute_difference_in_changes_between_members_as_percent_of_their_mean_size": 11.1}, "r²SCAN-D4 against ωB97M-V": {"on_each_member's_sign": {"agree": 4, "disagree": 0}, "on_each_pair's_order": {"agree": 5, "disagree": 0, "too_close_to_tell": 1}, "mean_difference": -19.2, "mean_absolute_difference_as_percent_of_the_mean_size": 5.1, "mean_absolute_difference_in_changes_between_members_as_percent_of_their_mean_size": 6.9}, "ωB97M(2) against ωB97M-V": {"on_each_member's_sign": {"agree": 4, "disagree": 0}, "on_each_pair's_order": {"agree": 5, "disagree": 0, "too_close_to_tell": 1}, "mean_difference": 4.0, "mean_absolute_difference_as_percent_of_the_mean_size": 2.8, "mean_absolute_difference_in_changes_between_members_as_percent_of_their_mean_size": 10.4}, "CCSD(T) against ωB97M-V": {"on_each_member's_sign": {"agree": 4, "disagree": 0}, "on_each_pair's_order": {"agree": 5, "disagree": 0, "too_close_to_tell": 1}, "mean_difference": 12.0, "mean_absolute_difference_as_percent_of_the_mean_size": 3.2, "mean_absolute_difference_in_changes_between_members_as_percent_of_their_mean_size": 5.5}}}, {"quantity": "the length of the bond that breaks, in Å", "methods_and_checks": ["Relaxed in PBE0-D3(BJ), in the DFT code. On 33 measured gas-phase bond lengths, PBE0-D3(BJ) is off by a mean of 0.009 Å (0.5%), and passes the marks that were set beforehand."], "members": [{"member": "Mg(OSiMe3)2", "PBE0-D3(BJ)": 1.78}, {"member": "Zn(OSiMe3)2", "PBE0-D3(BJ)": 1.741}, {"member": "Se(OSiMe3)2", "PBE0-D3(BJ)": 1.777}, {"member": "Te(OSiMe3)2", "PBE0-D3(BJ)": 1.937}]}]}